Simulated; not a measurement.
{"series": "Monolayers with Zr on the site of a cation beside O on the site of an anion", "what_changes": "the host", "about": "These values are gathered from the members' own records, and the series may have further members that aren't given here. A pair of members is compared in the methods that have both. The methods disagree on it if two put it in opposite orders, each by more than any stated margin, and it's otherwise too close to tell if one is within that margin. Signs are counted likewise. A percentage is null where the mean size is within the margin. Agreement between methods doesn't show that they're right.", "quantities": [{"quantity": "the neutral defect's formation energy, with every element from its own phase, in eV", "methods_and_checks": ["Plane-wave DFT, of single defects or pairs in free-standing monolayers, in cells of 72 to 252 sites at Γ, with no spin–orbit coupling. Each charge's lowest shape and spin was searched for, and charged cells are corrected to a lone defect. HSE06, r²SCAN+rVV10 and rev-vdW-DF2 are relaxed on their own lattices. The screened hybrid, whose exact exchange follows the sheet's screening, is a single point on HSE06's structure. X_Y is X on a site of Y, v a vacancy, ad an adatom and i an interstitial. The levels missed their lab check, by about 15% of the gap against 12 that were measured on substrates, and ordered those no better than chance. HSE06's type of doping was right in 24 of 26 cases. No formation energy was checked against a measurement."], "members": [{"member": "Zr_Mo–O_S in MoS₂", "HSE06": -1.75, "r²SCAN+rVV10": -2.34, "rev-vdW-DF2": -2.15}, {"member": "Zr_W–O_Se in WSe₂", "HSE06": -2.86, "r²SCAN+rVV10": -3.43, "rev-vdW-DF2": -3.26}, {"member": "Zr_Mo–O_Se in MoSe₂", "HSE06": -2.35, "r²SCAN+rVV10": -2.88, "rev-vdW-DF2": -2.74}, {"member": "Zr_Mo–O_Te in MoTe₂", "note": "At the charge 0, r²SCAN+rVV10 has another shape or spin than HSE06, and rev-vdW-DF2 starts from that.", "HSE06": -3.14, "r²SCAN+rVV10": -3.6, "rev-vdW-DF2": -3.4}, {"member": "Zr_Hf–O_S in HfS₂", "HSE06": -2.3, "r²SCAN+rVV10": -2.52, "rev-vdW-DF2": -2.56}], "agreement": {"margin": 0.1, "all methods": {"on_each_member's_sign": {"agree": 5, "disagree": 0}, "on_each_pair's_order": {"agree": 9, "disagree": 0, "too_close_to_tell": 1}}, "r²SCAN+rVV10 against HSE06": {"on_each_member's_sign": {"agree": 5, "disagree": 0}, "on_each_pair's_order": {"agree": 9, "disagree": 0, "too_close_to_tell": 1}, "mean_difference": -0.474, "mean_absolute_difference_as_percent_of_the_mean_size": 19.1, "mean_absolute_difference_in_changes_between_members_as_percent_of_their_mean_size": 25.4}, "rev-vdW-DF2 against HSE06": {"on_each_member's_sign": {"agree": 5, "disagree": 0}, "on_each_pair's_order": {"agree": 9, "disagree": 0, "too_close_to_tell": 1}, "mean_difference": -0.342, "mean_absolute_difference_as_percent_of_the_mean_size": 13.8, "mean_absolute_difference_in_changes_between_members_as_percent_of_their_mean_size": 12.6}}}, {"quantity": "the (+1/0) level, in eV above the middle of each method's own gap", "methods_and_checks": ["Plane-wave DFT, of single defects or pairs in free-standing monolayers, in cells of 72 to 252 sites at Γ, with no spin–orbit coupling. Each charge's lowest shape and spin was searched for, and charged cells are corrected to a lone defect. HSE06, r²SCAN+rVV10 and rev-vdW-DF2 are relaxed on their own lattices. The screened hybrid, whose exact exchange follows the sheet's screening, is a single point on HSE06's structure. X_Y is X on a site of Y, v a vacancy, ad an adatom and i an interstitial. The levels missed their lab check, by about 15% of the gap against 12 that were measured on substrates, and ordered those no better than chance. HSE06's type of doping was right in 24 of 26 cases. No formation energy was checked against a measurement."], "members": [{"member": "Zr_Mo–O_S in MoS₂", "note": "HSE06's gap is 2.22 eV.", "HSE06": -1.16, "screened hybrid": -1.14, "r²SCAN+rVV10": -1.14}, {"member": "Zr_W–O_Se in WSe₂", "note": "HSE06's gap is 2.08 eV. The defect overlaps its images, so this value depends on the cell's size. In r²SCAN+rVV10 it moves by -0.16 eV from Γ to the zone's boundary.", "HSE06": -1.19, "screened hybrid": -1.15, "r²SCAN+rVV10": -1.07}, {"member": "Zr_Mo–O_Se in MoSe₂", "note": "HSE06's gap is 1.98 eV.", "HSE06": -1.06, "screened hybrid": -1.02, "r²SCAN+rVV10": -0.98}, {"member": "Zr_Mo–O_Te in MoTe₂", "note": "HSE06's gap is 1.57 eV. At the charge 0, r²SCAN+rVV10 has another shape or spin than HSE06, and rev-vdW-DF2 starts from that.", "HSE06": -0.82, "screened hybrid": -0.79, "r²SCAN+rVV10": -0.77, "rev-vdW-DF2": -0.78}, {"member": "Zr_Hf–O_S in HfS₂", "note": "No such level was found in or near the gap."}], "agreement": {"margin": 0.1, "all methods": {"on_each_member's_sign": {"agree": 4, "disagree": 0}, "on_each_pair's_order": {"agree": 3, "disagree": 0, "too_close_to_tell": 3}}, "screened hybrid against HSE06": {"on_each_member's_sign": {"agree": 4, "disagree": 0}, "on_each_pair's_order": {"agree": 4, "disagree": 0, "too_close_to_tell": 2}, "mean_difference": 0.0325, "mean_absolute_difference_as_percent_of_the_mean_size": 3.1, "mean_absolute_difference_in_changes_between_members_as_percent_of_their_mean_size": 5.8}, "r²SCAN+rVV10 against HSE06": {"on_each_member's_sign": {"agree": 4, "disagree": 0}, "on_each_pair's_order": {"agree": 3, "disagree": 0, "too_close_to_tell": 3}, "mean_difference": 0.0675, "mean_absolute_difference_as_percent_of_the_mean_size": 6.4, "mean_absolute_difference_in_changes_between_members_as_percent_of_their_mean_size": 27.3}}}, {"quantity": "the (0/-1) level, in eV above the middle of each method's own gap", "methods_and_checks": ["Plane-wave DFT, of single defects or pairs in free-standing monolayers, in cells of 72 to 252 sites at Γ, with no spin–orbit coupling. Each charge's lowest shape and spin was searched for, and charged cells are corrected to a lone defect. HSE06, r²SCAN+rVV10 and rev-vdW-DF2 are relaxed on their own lattices. The screened hybrid, whose exact exchange follows the sheet's screening, is a single point on HSE06's structure. X_Y is X on a site of Y, v a vacancy, ad an adatom and i an interstitial. The levels missed their lab check, by about 15% of the gap against 12 that were measured on substrates, and ordered those no better than chance. HSE06's type of doping was right in 24 of 26 cases. No formation energy was checked against a measurement."], "members": [{"member": "Zr_Mo–O_S in MoS₂", "note": "HSE06's gap is 2.22 eV.", "HSE06": -0.2, "screened hybrid": -0.17, "r²SCAN+rVV10": -0.11, "rev-vdW-DF2": -0.1}, {"member": "Zr_W–O_Se in WSe₂", "note": "HSE06's gap is 2.08 eV.", "HSE06": -0.35, "screened hybrid": -0.32, "r²SCAN+rVV10": -0.3, "rev-vdW-DF2": -0.28}, {"member": "Zr_Mo–O_Se in MoSe₂", "note": "HSE06's gap is 1.98 eV.", "HSE06": -0.25, "screened hybrid": -0.23, "r²SCAN+rVV10": -0.19, "rev-vdW-DF2": -0.19}, {"member": "Zr_Mo–O_Te in MoTe₂", "note": "HSE06's gap is 1.57 eV. At the charge 0, r²SCAN+rVV10 has another shape or spin than HSE06, and rev-vdW-DF2 starts from that.", "HSE06": -0.19, "screened hybrid": -0.17, "r²SCAN+rVV10": -0.16, "rev-vdW-DF2": -0.16}, {"member": "Zr_Hf–O_S in HfS₂", "note": "No such level was found in or near the gap."}], "agreement": {"margin": 0.1, "all methods": {"on_each_member's_sign": {"agree": 3, "disagree": 0, "too_close_to_tell": 1}, "on_each_pair's_order": {"agree": 2, "disagree": 0, "too_close_to_tell": 4}}, "screened hybrid against HSE06": {"on_each_member's_sign": {"agree": 4, "disagree": 0}, "on_each_pair's_order": {"agree": 2, "disagree": 0, "too_close_to_tell": 4}, "mean_difference": 0.025, "mean_absolute_difference_as_percent_of_the_mean_size": 10.1, "mean_absolute_difference_in_changes_between_members_as_percent_of_their_mean_size": null}, "r²SCAN+rVV10 against HSE06": {"on_each_member's_sign": {"agree": 4, "disagree": 0}, "on_each_pair's_order": {"agree": 2, "disagree": 0, "too_close_to_tell": 4}, "mean_difference": 0.0575, "mean_absolute_difference_as_percent_of_the_mean_size": 23.2, "mean_absolute_difference_in_changes_between_members_as_percent_of_their_mean_size": null}, "rev-vdW-DF2 against HSE06": {"on_each_member's_sign": {"agree": 3, "disagree": 0, "too_close_to_tell": 1}, "on_each_pair's_order": {"agree": 2, "disagree": 0, "too_close_to_tell": 4}, "mean_difference": 0.065, "mean_absolute_difference_as_percent_of_the_mean_size": 26.3, "mean_absolute_difference_in_changes_between_members_as_percent_of_their_mean_size": null}}}]}